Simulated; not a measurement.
{"formula": "TlAl(BO3)2", "space_group": "R-3", "property": "effective masses", "method": {"name": "r²SCAN without spin–orbit coupling or phonons, as the bare bands' conductivity masses, averaged over each edge's carriers at 300 K", "program": "The DFT code and BoltzTraP2 26.3.1", "known_error": "In our tests against HSE06 with spin–orbit coupling, r²SCAN's mean masses were 8% off for the electrons of 12 semiconductors and 13% off for the holes of nine, which were mostly too light."}, "notes": ["A carrier's mass is the harmonic mean over directions.", "The distance to the next band is the least at one k-point, among the states within 0.1 eV of the edge.", "Coordinates of k are in the reciprocal axes of the conventional cell.", "The remaining notes are on the crystal's structure and ground state.", "The gap in r²SCAN is typically 20 to 30% too narrow, by our tests."], "structure": {"cell": {"a": 4.713, "c": 14.923}, "sites": [["Tl", "3a", 0, 0, 0], ["Al", "3b", 0, 0, 0.5], ["B", "6c", 0, 0, 0.24], ["O", "18f", 0.0228, 0.3986, 0.9082]], "relaxed_in": "r²SCAN", "starting_structure": "a calculated one from the Alexandria database"}, "values": {"electron_mass_mₑ": 0.84, "electron_masses_by_direction_mₑ": {"in the ab plane": 0.69, "along c": 1.5}, "electron_density_of_states_mass_mₑ": 0.86, "effective_density_of_conduction_states_at_300_K_per_cm3": 2e+19, "conduction_bottom_at": "Γ", "distance_to_the_next_conduction_band_eV": 4.41, "hole_mass_mₑ": 2.9, "hole_masses_by_direction_mₑ": {"in the ab plane": 2.1, "along c": 14}, "hole_density_of_states_mass_mₑ": 8.9, "effective_density_of_valence_states_at_300_K_per_cm3": 6.7e+20, "valence_top_at": "zone-boundary point k = (0.5, 0, 0.5)", "distance_to_the_next_valence_band_eV": 0.14}, "ground_state": {"method": "r²SCAN", "program": "dft", "energy_above_hull_meV_per_atom": 0, "magnetic_order": "none"}, "run_times": {"this_property": ["r²SCAN single point with band energies (10 atoms, 100 k-points, bands at 114 k-points): 8 s on 4 vCPUs (Intel Xeon).", "r²SCAN single point with band energies, 4 runs (10 atoms, 100 k-points): from 4 s (bands at 265 k-points) to 8 s (bands at 320 k-points) on 16 vCPUs (Intel Xeon), summing to 23 s.", "BoltzTraP2, band interpolation and Boltzmann transport (10 atoms, 4 bands, 630 irreducible k-points): 10 s on 4 vCPUs (AMD EPYC).", "Together these used 7.3 vCPU-minutes."]}}